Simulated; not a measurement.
{"formula": "La2Pd5Si3", "space_group": "Cmc2_1", "property": "relaxed structure and formation energy", "method": {"name": "r²SCAN", "program": "dft", "known_error": "On alloys and other crystals with few anions or none in our tests, it missed measured formation enthalpies by 0.05 eV per atom and volumes by 1.5% on average. Its competing phases and elements may have used any of our builds. Put on one zero, their energies agreed within 0.13 meV per atom in nine of ten, but about one magnetic run in fifty ended in another state."}, "notes": ["DFT took every step of the relaxation. No distortion of lower symmetry was looked for, except any that an order of spins or orbitals brings, so the crystal may be unstable against one.", "The hull is built from a list of measured and predicted phases of these elements, in the same method. Most of those were relaxed by a learned potential and then loosely by DFT, which in a few left the potential's cell as it was.", "In our tests the cohesive energies of 22 transition metals missed by 0.4 eV per atom on average, and a compound carries its elements' errors in proportion.", "The states at the Fermi level are averaged over about 0.1 eV.", "A label such as La1 counts that element's sites, in the structure's order.", "The formation energy is relative to double hcp La, fcc Pd (ferromagnetic in r²SCAN, unlike the real metal; the moments lower that metal by about 10 meV per Pd atom) and diamond Si.", "Our list of phases has no other structure of this formula, so none was compared."], "caution": "Some of these results are doubtful; see the notes after them.", "structure": {"cell": {"a": 4.286, "b": 25.271, "c": 7.054}, "sites": [["La", "4a", 0, 0.0458, 0], ["La", "4a", 0, 0.3367, 0.1771], ["Pd", "4a", 0, 0.0766, 0.568], ["Pd", "4a", 0, 0.2081, 0.026], ["Pd", "4a", 0, 0.2262, 0.4201], ["Pd", "4a", 0, 0.355, 0.6431], ["Pd", "4a", 0, 0.452, 0.8239], ["Si", "4a", 0, 0.1364, 0.302], ["Si", "4a", 0, 0.2612, 0.7358], ["Si", "4a", 0, 0.4644, 0.1652]], "relaxed_in": "r²SCAN", "before_relaxation": {"source": "a calculated one from the Alexandria database", "space_group": "Cmc2_1", "cell": {"a": 4.309, "b": 25.289, "c": 7.085}, "sites": [["La", "4a", 0, 0.0443, 0], ["La", "4a", 0, 0.3361, 0.1693], ["Pd", "4a", 0, 0.0774, 0.5744], ["Pd", "4a", 0, 0.2079, 0.0171], ["Pd", "4a", 0, 0.2252, 0.4137], ["Pd", "4a", 0, 0.356, 0.6341], ["Pd", "4a", 0, 0.4513, 0.8259], ["Si", "4a", 0, 0.1343, 0.2971], ["Si", "4a", 0, 0.2621, 0.7285], ["Si", "4a", 0, 0.4641, 0.1684]]}}, "values": {"formation_energy_eV_per_atom": -0.847, "energy_above_hull_meV_per_atom": 90, "cohesive_energy_eV_per_atom": 5.08, "band_gap_eV": 0.0, "states_at_fermi_level_per_eV_per_atom": 0.58, "unenhanced_sommerfeld_coefficient_mJ_per_K2_per_mol_of_atoms": 1.38, "density_g_per_cm3": 7.77, "volume_Å3_per_atom": 19.1, "magnetic_order": "none", "dimensions_of_bonding": 3, "is_polar": true, "nearest_neighbours_Å": {"Pd–Si": 2.39, "La–Pd": 3.13, "La–Si": 3.13}, "neighbours": {"La1": "5 Si (1 at 3.13, 2 at 3.19 and 2 at 3.20 Å) and 8 Pd at 3.13 to 3.45 Å", "La2": "9 Pd at 3.16 to 3.45 Å and 5 Si (1 at 3.23, 2 at 3.30 and 2 at 3.47 Å) [1 more Si at 3.65 Å]", "Pd1": "3 Si (1 at 2.41 and 2 at 2.48 Å), 2 Pd at 2.84 Å and 4 La (1 at 3.13, 1 at 3.15 and 2 at 3.16 Å)", "Pd2": "4 Si (1 at 2.45, 1 at 2.66 and 2 at 2.72 Å), 5 Pd (2 at 2.79, 2 at 2.81 and 1 at 2.82 Å) and 3 La (1 at 3.42 and 2 at 3.45 Å)", "Pd3": "4 Si (1 at 2.40, 1 at 2.42 and 2 at 2.53 Å), 3 Pd (2 at 2.81 and 1 at 2.82 Å) and 3 La (2 at 3.23 and 1 at 3.28 Å)", "Pd4": "3 Si (2 at 2.43 and 1 at 2.46 Å), 3 Pd (1 at 2.76 and 2 at 2.79 Å) and 3 La (1 at 3.32 and 2 at 3.45 Å)", "Pd5": "4 Si (1 at 2.39, 1 at 2.43 and 2 at 3.10 Å, the nearest two 111° apart), 3 Pd (1 at 2.76 and 2 at 2.84 Å) and 4 La (2 at 3.13 and 2 at 3.43 Å)", "Si1": "7 Pd (5 at 2.41 to 2.66 and 2 at 3.10 Å), 3 La (1 at 3.13 and 2 at 3.47 Å) and 2 Si at 3.39 Å", "Si2": "7 Pd at 2.40 to 2.72 Å and 2 La at 3.30 Å [1 more La at 3.65 Å]", "Si3": "4 Pd (1 at 2.39, 1 at 2.43 and 2 at 2.48 Å) and 5 La (2 at 3.19, 2 at 3.20 and 1 at 3.23 Å)"}, "lowest_mixture_of_other_formulas": [{"formula": "LaPd3Si", "space_group": "P4mm", "share_of_atoms": 0.5, "formation_energy_eV_per_atom": -0.915, "structure_is_by_analogy": true}, {"formula": "LaPd2Si2", "space_group": "I4/mmm", "share_of_atoms": 0.5, "formation_energy_eV_per_atom": -0.958, "structure_is_from": "the Materials Project"}], "energy_above_that_mixture_meV_per_atom": 90, "lower_form_from_a_second_start": {"space_group": "Cmc2_1", "cell": {"a": 4.146, "b": 25.529, "c": 7.235}, "sites": [["La", "4a", 0, 0.0472, 0], ["La", "4a", 0, 0.3393, 0.1657], ["Pd", "4a", 0, 0.0722, 0.5923], ["Pd", "4a", 0, 0.2142, -0.0309], ["Pd", "4a", 0, 0.2175, 0.3564], ["Pd", "4a", 0, 0.3482, 0.66], ["Pd", "4a", 0, 0.4459, 0.8343], ["Si", "4a", 0, 0.1239, 0.3211], ["Si", "4a", 0, 0.256, 0.6636], ["Si", "4a", 0, 0.4699, 0.1695]]}}, "notes_on_the_results": {"notes": ["Started from a learned potential's guess instead, DFT relaxes the crystal into another form, with space group Cmc2_1 and 19.15 Å³ per atom, which is 3 meV per atom lower.", "Neighbours in that form: La1 has 8 Pd at 3.02 to 3.57 Å and 5 Si (1 at 3.04, 2 at 3.11 and 2 at 3.19 Å). La2 has 11 Pd at 3.11 to 3.67 Å and 5 Si (2 at 3.20, 1 at 3.33 and 2 at 3.38 Å). Pd1 has 3 Si (1 at 2.36 and 2 at 2.40 Å), 2 Pd at 2.83 Å and 4 La (1 at 3.02, 2 at 3.11 and 1 at 3.12 Å). Pd2 has 3 Si (1 at 2.45 and 2 at 2.62 Å), 5 Pd (1 at 2.80, 2 at 2.83 and 2 at 2.96 Å) and 3 La (2 at 3.31 and 1 at 3.50 Å) [1 more Si at 3.44 Å]. Pd3 has 4 Si (1 at 2.41, 1 at 2.43 and 2 at 2.59 Å), 5 Pd (1 at 2.80, 2 at 2.83 and 2 at 3.02 Å) and 3 La (2 at 3.38 and 1 at 3.40 Å). Pd4 has 3 Si (1 at 2.35 and 2 at 2.48 Å), 5 Pd (1 at 2.80, 2 at 2.96 and 2 at 3.02 Å) and 4 La (2 at 3.57, 1 at 3.58 and 1 at 3.67 Å). Pd5 has 4 Si (1 at 2.46, 1 at 2.50 and 2 at 2.74 Å), 3 Pd (1 at 2.80 and 2 at 2.83 Å) and 5 La (2 at 3.19, 2 at 3.52 and 1 at 3.63 Å). Si1 has 6 Pd at 2.36 to 2.74 Å and 3 La (1 at 3.04 and 2 at 3.38 Å). Si2 has 7 Pd at 2.35 to 2.62 Å and 2 La at 3.20 Å. Si3 has 4 Pd (2 at 2.40, 1 at 2.46 and 1 at 2.50 Å) and 5 La (2 at 3.11, 2 at 3.19 and 1 at 3.33 Å). The shortest Si–Si distance is 3.87 Å.", "The other values and the later notes are of the crystal, and not of that form.", "No lower state came from starting with parallel spins."]}, "run_times": {"relaxation_and_ground_state": ["The learned potential PET-MAD, first guess at the structure, which DFT may not use (20 atoms): 16 s on 4 vCPUs (Intel Xeon).", "r²SCAN single point, 2 runs (20 atoms, 36 k-points, spin-polarised): 79 to 86 s each on 4 vCPUs (Intel Xeon).", "r²SCAN single point, 8 runs (20 atoms): from 25 s (135 k-points, light settings) to 43 s (288 k-points) on 16 vCPUs (Intel Xeon), summing to 4.4 min.", "r²SCAN relaxation, 3 runs (20 atoms): from 24 s (60 k-points, 6 steps) to 41 s (120 k-points, 5 steps) on 16 vCPUs (Intel Xeon), summing to 1.7 min.", "r²SCAN single point with band energies (20 atoms, 120 k-points, bands at 123 k-points): 1.9 min on 16 vCPUs (Intel Xeon).", "Together these used 2.3 vCPU-hours."]}}